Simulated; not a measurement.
{"material": "bilayer Nb₂CuSe₄", "family": "van der Waals bilayers", "design": {"layer": "Nb2CuSe4"}, "joint": "bilayer Nb₂CuSe₄", "method": "Two layers in vacuum, at 0 K, with their atoms and lattice relaxed in r²SCAN+rVV10 (PAW, 500 eV, and 700 eV for the lattice). They are also pressed up to 1.2 Å closer and relaxed again, and the lower minimum is kept. Stiffnesses are those between the layers' centres of mass, with each plane of atoms free to move as a whole, and that for shear is the mean of two directions. The parted layers keep the joint's lattice. Where a crystal has two unlike gaps that alternate, only one is calculated. Band gaps are found on a k-mesh, where any spin–orbit shift is r²SCAN's, and any shift to HSE06 is interpolated from a mesh that may be coarser. Energies and forces have no spin–orbit coupling or dipole correction. No other stacking, magnetic order or charge-density wave is sought.", "check_against_measurements": {"summary": "Against the shear modes of few-layer graphene, hBN and 18 stacks of chalcogenides, measured by Raman scattering or pump and probe, the mean shear stiffness was 38% off in a change between two of them, and it met the check's bar only without Bi₂Te₃ (Zhao et al., 2014), which had been set aside beforehand. It was too low in every case, and by 26 to 62% in the tellurides, among them MnBi₂Te₄ (Bartram et al., 2022), the only magnet or ternary, and one crystal's softer direction was threefold off (Froehlicher et al., 2017). Against breathing modes the normal stiffness was too low in 17 of 20 crystals, and most of its error is from Bi₂Te₃ and MnBi₂Te₄, whose measurements others contradict. The gap was 0.15 Å wider on average than 26 bulk crystals' (Crystallography Open Database), or 0.08 Å without the four whose outermost atoms are pnictogens. The work of separation missed its bar, and at 0.19 J/m² off in a change did no better than predicting none.", "properties": {"shear stiffness": {"bar": "met", "least_change_taken_as_resolved": "40%"}, "normal stiffness": {"bar": "missed, with an error in a change of 76% on all 20 crystals, against a bar of 28%, and 104% for predicting no change", "least_change_taken_as_resolved": "80%"}, "gap between the layers": {"bar": "missed, with an error in a change of 0.33 Å, against a bar of 0.15, and 0.64 for predicting no change", "least_change_taken_as_resolved": "0.35 Å"}}, "failed": {"work of separation": "an error in a change of 0.19 J/m², against a bar of 0.10 and 0.19 for predicting no change"}}, "start": "The layers began as they lie in a library's structure of the crystal, which a learned potential had relaxed. The library doesn't list that structure as measured. Their gap began at 3.62 Å. Once relaxed, they were pressed 1.2 Å closer and relaxed again, which led to the same energy, within 0.002 J/m².", "spins": "The calculation has no spin polarisation.", "k_mesh": [18, 18], "values": {"normal_stiffness_GPa_per_nm": 73.4, "breathing_mode_per_cm": 21.6, "breathing_mode_share_of_rigid_motion": 0.99, "shear_stiffness_GPa_per_nm": 10.6, "shear_modes_per_cm": [8.2, 8.2], "gap_between_outermost_nuclei_angstrom": 3.148, "nearest_atoms": "Se–Se", "nearest_distance_angstrom": 3.74, "work_of_separation_J_per_m2": 0.401, "rigid_pull_angstrom_and_J_per_m2": [[-0.3615, 0.0818], [-0.1815, 0.017], [-0.0015, 0.0], [0.1785, 0.0112], [0.3585, 0.0374], [0.5385, 0.0702], [0.7185, 0.1045], [0.8985, 0.1374], [1.0785, 0.1676]], "one_layer_as_it_lies_in_the_joint": {"method": "r²SCAN+rVV10 without spin–orbit coupling", "band_gap_eV": 0}, "bilayer": {"method": "r²SCAN+rVV10 without spin–orbit coupling", "band_gap_eV": 0}}, "structure_before_relaxing": {"lattice_angstrom": [[3.5391, 0.0, 0.0], [-1.7696, 3.065, 0.0], [0.0, 0.0, 38.88]], "symbols": ["Nb", "Se", "Se", "Cu", "Se", "Nb", "Se", "Nb", "Se", "Se", "Cu", "Se", "Nb", "Se"], "positions_angstrom": [[0.0, 0.0, 15.988], [1.77, 1.022, 14.299], [1.77, 1.022, 17.629], [0.0, 0.0, 12.968], [0.0, 0.0, 10.632], [1.77, 1.022, 8.967], [0.0, 0.0, 7.342], [0.0, 0.0, 29.897], [1.77, 1.022, 28.209], [1.77, 1.022, 31.538], [0.0, 0.0, 26.877], [0.0, 0.0, 24.541], [1.77, 1.022, 22.876], [0.0, 0.0, 21.251]], "layer": [0, 0, 0, 0, 0, 0, 0, 1, 1, 1, 1, 1, 1, 1]}, "structure": {"lattice_angstrom": [[3.5112, 0.0, 0.0], [-1.7556, 3.0408, 0.0], [0.0, 0.0, 37.8]], "symbols": ["Nb", "Se", "Se", "Cu", "Se", "Nb", "Se", "Nb", "Se", "Se", "Cu", "Se", "Nb", "Se"], "positions_angstrom": [[0.0, 0.0, 15.7], [1.756, 1.014, 14.017], [1.756, 1.014, 17.327], [0.0, 0.0, 12.728], [0.0, 0.0, 10.427], [1.756, 1.014, 8.783], [0.0, 0.0, 7.166], [0.0, 0.0, 29.006], [1.756, 1.014, 27.325], [1.756, 1.014, 30.635], [0.0, 0.0, 26.036], [0.0, 0.0, 23.735], [1.756, 1.014, 22.09], [0.0, 0.0, 20.474]], "layer": [0, 0, 0, 0, 0, 0, 0, 1, 1, 1, 1, 1, 1, 1]}, "run_times": ["r²SCAN+rVV10 relaxation of the lattice in the DFT code, 2 runs (14 atoms): 151 to 335 s each on 16 vCPUs (AMD EPYC, Intel Xeon).", "r²SCAN+rVV10 relaxation, 3 runs (7 to 14 atoms): 26 to 59 s each on 16 vCPUs (AMD EPYC, Intel Xeon).", "r²SCAN+rVV10 single points, 9 runs (14 atoms): 95 to 1,412 s each on 16 vCPUs (AMD EPYC, Intel Xeon).", "r²SCAN+rVV10 band edges, 2 runs (7 to 14 atoms): 12 to 17 s each on 16 vCPUs (AMD EPYC, Intel Xeon)."]}